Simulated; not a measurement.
{"property": "capture of carriers at a defect's level", "host": "bixbyite In₂O₃", "formula": "In2O3", "space_group": "Ia-3", "defect": "Mo on a site of In next to a vacancy of In", "symbol": "Mo_In–v_In", "level": "(+2/+1)", "lies_on": "site 2 of In's 2 kinds (6 O at a mean 2.19 Å in the crystal) and site 2 of In's 2 kinds (6 O at a mean 2.19 Å in the crystal)", "method": "Every value is calculated by DFT, and not measured, in our plane-wave PAW DFT code. Each is under its method's name: the screened hybrid HSE06; DD-r²SCAN, which is r²SCAN with a share of 1/ε∞ = 0.232 of unscreened exact exchange; the middle-range hybrid HISS; or plain r²SCAN, whose gap is too narrow. The cell has 160 sites, on r²SCAN's lattice, with one mean-value k-point and smooth cutoffs centred on 510 eV (HSE06 and HISS) and 540 eV (DD-r²SCAN and r²SCAN). Each charge's start came from a search of many sites, shapes and spins in r²SCAN and HSE06, on an earlier build. HSE06 relaxed those starts. To find two states that a downhill path joins, one charge's structure is then given the other charge and relaxed. Each method relaxed both states at those spins, and followed each along the line through the minima, with closed shells kept unpolarised. Lower electronic states were searched for at both minima's structures, and not at the other points. The points take a looser SCF tolerance than the default, which moved a test's energy by under 0.2 meV. Where the carrier leaves its orbital on the defect, the difference of the two curves is extended as a straight line. Levels have Kumagai and Oba's correction (Phys. Rev. B 89, 195205), and count from that method's own band edges. The ions beyond the cell are added, as a second vibration that a point charge displaces, to the relaxation energies, Huang–Rhys factors, light, barriers and cross-sections. Cross-sections follow Alkauskas, Yan and Van de Walle (Phys. Rev. B 90, 075202), on each method's anharmonic curves. All take HSE06's electron–phonon coupling with the bands within 26 meV of the edge, uncorrected for the cell's charge, and a point charge's Sommerfeld factor at HSE06's harmonic mean mass. That analysis is by our own code. There is no spin–orbit coupling, dispersion term, vibrational entropy or narrowing of the gap by vibrations.", "lab_check": {"result": "This kind missed most of the marks that were set before it was compared with measurements. Only its levels passed. The figures are HSE06's, mostly for Si, Ge and GaN, and no gate oxide or silicon nitride was checked.", "levels": "Passed in HSE06 and DD-r²SCAN, and missed in the other two. 55 of 57 were found, and missed by 0.13 eV on average (10% of the gap), and by up to 0.67. DD-r²SCAN's missed by 0.13, HISS's by 0.18 and r²SCAN's by 0.28. Differences within a host missed by 0.14 eV, which is 90% of their mean size, though those over 0.2 eV had the right sign in 93% of pairs. The only three in oxides (Ga₂O₃ and ZnO) were all about 0.4 eV too shallow (34 to 71% of their depth). HSE06's gaps of GaN and AlN are 8% too narrow, and the other hybrids' 5 to 16% too wide. Oxides' gaps may be further off.", "relaxation_energies": "Missed. 20 were too large by 0.17 eV on average (53% of the measured mean), as an offset and not a factor, and the other hybrids' were larger still. In GaN about 0.07 eV of that comes from how the measured ones are defined. Changes within a host were good to 28%, and those over 0.1 eV had the right sign in 96% of pairs. Ten phonon energies were 37% too low, largely as they leave out the ions beyond the cell.", "light": "Missed. All 16 energies were too low, by 0.45 eV on average (17%; DD-r²SCAN's missed by 12% and HISS's by 11%) and by up to 1.3 in ZnO, though changes over 0.2 eV within a host all had the right sign. Ten widths in GaN were within 11% on average, but their order was unreliable.", "cross_sections": "Missed badly. 30 of 44 got a value. The 16 that release under three times their relaxation energy were off by a median factor of 10, and by up to 10⁵. The other 14 were off by a median factor of about 6,000, and by up to 10¹⁰ or more, nearly all too low, as were all 7 at attractive centres.", "barriers": "Missed. The cross-sections' own had a value for only 11, which missed by 0.02 eV on average, or as much as their size. Of the 16 classical barriers on the curves, 8 were under 0.1 eV, and the rest were 0.12 to 2.3 eV. So a high barrier or a small cross-section here doesn't show that the real capture is slow."}, "known_error": "A random sample, of 69 levels of 25 defects, was repeated in HSE06 in a cell about twice as large, at one k-point. In gaps over 2 eV the levels moved by 0.3% of the gap on average, the relaxation energies by 1.5% of their mean and the barriers by 5% of theirs. In narrower gaps those were 1.3%, 7% and 27%, the last mostly in a few cases. Cross-sections typically moved under twofold, but at worst by over 10⁵ (in Ge). By the later, fuller set of those repeats, about one in nine distances between the minima, and one in seven Huang–Rhys factors, moved by 10% or more. Searching 26 crossings in all coordinates changed their barriers by about 20% of their mean, and lowered 5 by over 0.1 eV. In a small cell, VASP's HSE06 repeated 172 sums of the two relaxation energies to 0.3% of their mean in the wider gaps, and to 0.5% in the narrower. In one more it ended in another electronic state, and was 55% higher. A barrier that rests on an extended curve is rough. Searching 61 defects again, with three times the random moves, found a lower state at 7 of their 183 stable charges (4%).", "definitions": "Q is the mass-weighted distance along the straight line from the higher charge's minimum (x = 0) to the lower's (x = 1). A charge's relaxation energy is its energy at the other's structure above its own minimum. Its phonon energy is from the cell's curvature along Q about that minimum, and its Huang–Rhys factor counts the phonons in its relaxation. A barrier on the curves is the least classical energy at which the two states meet, with the carrier at its band's edge. Tunnelling or a crossing off the line can make a real activation energy far lower, and a repulsive centre's field adds to it. Marcus's is (released − λ)²/4λ, for the mean relaxation energy λ, where the two are within twofold. A capture is inverted if it releases more than the final charge's relaxation energy. Light's energies are vertical ones, between the level and that band's edge. They're given where they lie in the gap and both charges keep the carrier on the defect, and don't show that it glows. A width is at half height, for a Gaussian. It takes one vibration along the line for all those in the cell, and so is narrower than they would give wherever soft and stiff ones both take part. A cross-section is for direct capture by many phonons alone, into one final structure, and is the coefficient over √(3kT/m), with the density-of-states mass. It leaves out capture through excited or hydrogen-like states, other vibrations, Auger capture and light, so a real one can be far larger. The carrier is taken to be in its band, though many oxides trap holes by themselves. A host's atom between the sites, with an empty site beside it, has sometimes just swung aside by about 1 Å, with its bonds whole. A small v is a vacancy.", "notes_with_values_in_HSE06_unless_they_name_another_method": ["In this host HSE06 traps a hole with no defect, about 0.12 eV from its band's edge. So a defect binds one only by as much as its level is deeper than that.", "Some of these results are doubtful; see the notes after them."], "band_gap_eV": {"HSE06": 2.6, "DD-r²SCAN": 3.52, "HISS": 3.55, "r²SCAN": 1.67}, "level_above_valence_band_eV": {"HSE06": 2.03, "DD-r²SCAN": 2.33, "HISS": 2.22, "r²SCAN": 1.51}, "distance_between_the_minima_u½Å": {"HSE06": 2.65, "DD-r²SCAN": 2.69, "HISS": 2.97, "r²SCAN": 2.21}, "longest_move_of_an_atom_Å": {"HSE06": 0.3, "DD-r²SCAN": 0.31, "HISS": 0.35, "r²SCAN": 0.24}, "part_of_each_relaxation_energy_from_ions_beyond_the_cell_eV": 0.22, "states": [{"charge": 2, "net_spin_μB": 0, "structure_in_HSE06": "One Mo lies on a 6-fold site of In, with 6 O at 1.77 to 2.23 Å. A 6-fold site of In is empty, 3.29 Å from the Mo. Of the host's other atoms, these have drawn together: O–O from 2.96 to 1.47 Å. Of the host's other atoms, these have drawn apart: In–O from 2.23 to 3.05 Å and O–In from 2.23 to 3.13 Å.", "relaxation_energy_eV": {"HSE06": 1.02, "DD-r²SCAN": 1.07, "HISS": 1.16, "r²SCAN": 0.86}, "phonon_energy_meV": {"HSE06": 34, "DD-r²SCAN": 35, "HISS": 33, "r²SCAN": 36}, "Huang_Rhys_factor": {"HSE06": 27.0, "DD-r²SCAN": 28.0, "HISS": 31.0, "r²SCAN": 21.0}}, {"charge": 1, "net_spin_μB": 1, "structure_in_HSE06": "One Mo lies on a 6-fold site of In, with 6 O at 1.78 to 2.16 Å. A 6-fold site of In is empty, 3.26 Å from the Mo. Of the host's other atoms, these have drawn together: O–O from 2.96 to 1.47 Å. Of the host's other atoms, these have drawn apart: In–O from 2.23 to 3.05 Å and O–In from 2.23 to 3.13 Å.", "relaxation_is_a_rough_one_from_an_extended_curve_in": "HSE06 and r²SCAN", "relaxation_energy_eV": {"HSE06": 1.11, "DD-r²SCAN": 1.19, "HISS": 1.31, "r²SCAN": 0.83}, "phonon_energy_meV": {"HSE06": 33, "DD-r²SCAN": 33, "HISS": 33, "r²SCAN": 35}, "Huang_Rhys_factor": {"HSE06": 30.0, "DD-r²SCAN": 32.0, "HISS": 37.0, "r²SCAN": 21.0}}], "electron_capture": {"reaction": "Mo_In–v_In(+2) + e⁻ → Mo_In–v_In(+1)", "centre": "attractive", "energy_released_eV": {"HSE06": 0.57, "DD-r²SCAN": 1.18, "HISS": 1.32, "r²SCAN": 0.16}, "barrier_rests_on_an_extended_curve_in": "r²SCAN", "barrier_on_the_curves_eV": {"HSE06": 0.07, "DD-r²SCAN": 0.0, "HISS": 0.0}, "Marcus's_barrier_eV": {"HSE06": 0.06, "DD-r²SCAN": 0.0, "HISS": 0.0, "r²SCAN": 0.14}, "absorbed_light_that_frees_the_carrier_eV": {"HSE06": 1.59, "DD-r²SCAN": 2.25, "HISS": 2.48, "r²SCAN": 1.02}, "doubts_on_the_cross_section": "The coupling along the line is very weak, as it is where symmetry forbids it, so other vibrations, or a band just past the edge, may carry the capture. An attractive centre often captures much faster through its hydrogen-like states.", "direct_multiphonon_cross_section_at_300_K_cm²": {"HSE06": 6.6e-18, "DD-r²SCAN": 9.4e-17, "HISS": 1.1e-16, "r²SCAN": 2.1e-19}, "its_range_among_the_hybrids_in_decades": 1.2, "in_HSE06": {"coupling_eV_per_u½Å": 0.0009, "coupling_taken_at": "Mo_In–v_In(+1)", "Sommerfeld_factor_at_300_K": 14.0, "coefficient_at_300_K_cm³_per_s": 1.7e-10, "cross_section_cm²": {"150 K": 5.6e-18, "450 K": 6.9e-18}, "its_activation_energy_near_300_K_eV": 0.01}}, "hole_capture": {"reaction": "Mo_In–v_In(+1) + h⁺ → Mo_In–v_In(+2)", "centre": "repulsive", "energy_released_eV": {"HSE06": 2.03, "DD-r²SCAN": 2.33, "HISS": 2.22, "r²SCAN": 1.51}, "Marcus's_barrier_eV": {"HSE06": 0.22, "DD-r²SCAN": 0.32, "HISS": 0.2, "r²SCAN": 0.13}, "emitted_light_eV": {"HSE06": 1.01, "DD-r²SCAN": 1.27, "HISS": 1.07, "r²SCAN": 0.65}, "its_width_at_0_K_eV": {"HSE06": 0.44, "DD-r²SCAN": 0.45, "HISS": 0.46, "r²SCAN": 0.43}, "absorbed_light_that_frees_the_carrier_eV": {"HISS": 3.53}, "doubts_on_the_cross_section": "A point charge overstates the repulsion of so heavy or weakly screened a carrier.", "direct_multiphonon_cross_section_at_300_K_cm²": {"HSE06": "under 1e-24", "DD-r²SCAN": "under 1e-24", "HISS": "under 1e-24", "r²SCAN": 4e-23}, "in_HSE06": {"coupling_eV_per_u½Å": 0.016, "coupling_taken_at": "Mo_In–v_In(+1)", "Sommerfeld_factor_at_300_K": 3.1e-06}}, "agreement_between_methods": {"the_level_lies": {"in the gap's upper half": "HSE06, DD-r²SCAN, HISS and r²SCAN"}, "the_lower_barrier_on_the_curves_is": {"the electron's": "HSE06, DD-r²SCAN and HISS", "neither, within 0.05 eV or both too high": "r²SCAN"}, "the_electron's_capture_is": {"not inverted": "HSE06, DD-r²SCAN and r²SCAN", "inverted": "HISS"}, "the_hole's_capture_is": {"inverted": "HSE06, DD-r²SCAN, HISS and r²SCAN"}, "range_of_λ_among_the_hybrids_as_percent_of_its_mean": 15}, "atoms_in_HSE06": {"orbital_that_takes_the_carrier": "By Löwdin's projections at x = 0.5 and one k-point, which can make like atoms differ, it has 66% on Mo1 (mostly d), 8% on O2 (mostly p) and 5% on O5 (mostly p), and 1% on the half of the atoms that is furthest from the defect.", "bonds_and_near_distances_that_change_most_Å_from_+2_to_+1": ["In1–O2 2.598 → 2.300", "In2–O2 2.554 → 2.337", "O5–Mo1 1.957 → 2.160", "In3–O5 2.439 → 2.246", "O2–Mo1 1.810 → 1.998", "In4–O2 2.312 → 2.225", "O1–O6 4.108 → 4.188", "O1–O7 3.355 → 3.432", "O1–O3 2.786 → 2.838"], "shortest_distances_between_a_vacancy's_neighbours_Å": ["O–O 1.47 → 1.47 (2.96 in the perfect crystal)", "O–O 2.79 → 2.84 (2.81 in the perfect crystal)", "O–O 3.08 → 3.08 (2.81 in the perfect crystal)", "O–O 3.16 → 3.16 (2.83 in the perfect crystal)", "O–O 3.29 → 3.31 (2.83 in the perfect crystal)", "O–O 3.38 → 3.38 (2.81 in the perfect crystal)"], "columns": "atom | place at x = 0, in Å from the defect's middle | move to x = 1, in Å | moments at x = 0 and 1, in μB | Bader charges likewise", "nearest_atoms": ["Mo1 | -1.06 1.25 0.15 | 0.03 -0.03 0.07 | 0.00 0.83 | 2.93 2.65", "O1 | -0.17 0.53 -1.20 | -0.08 0.02 -0.02 | 0.00 -0.02 | -1.06 -1.10", "O2 | -2.32 0.00 0.55 | -0.06 -0.14 0.26 | 0.00 0.03 | -1.13 -1.25", "O3 | -0.08 0.40 1.58 | 0.04 -0.04 0.02 | 0.00 0.01 | -1.18 -1.18", "O4 | 0.05 2.72 0.77 | 0.06 0.04 0.08 | 0.00 0.03 | -1.23 -1.26", "O5 | -1.98 2.37 -1.16 | -0.10 0.02 -0.10 | 0.00 0.03 | -1.25 -1.30", "O6 | 2.90 -1.70 0.37 | 0.00 0.00 0.00 | 0.00 0.00 | -0.70 -0.70", "O7 | 2.90 -0.73 -0.73 | -0.01 0.00 0.00 | 0.00 0.00 | -0.71 -0.71", "O8 | -2.48 2.43 1.40 | 0.04 -0.02 -0.04 | 0.00 0.00 | -1.29 -1.29", "O9 | -0.21 -2.73 1.18 | 0.00 -0.03 -0.01 | 0.00 0.00 | -1.26 -1.27", "O10 | 0.12 -2.68 -1.88 | 0.00 0.01 -0.01 | 0.00 0.00 | -1.26 -1.27", "In1 | -1.07 -1.30 2.42 | -0.07 -0.01 -0.06 | 0.00 0.02 | 1.98 1.98", "In2 | -3.70 1.03 2.43 | 0.03 -0.05 -0.04 | 0.00 0.00 | 1.96 1.97", "In3 | -3.70 1.61 -2.71 | 0.04 0.02 0.04 | 0.00 0.01 | 1.97 1.97", "In4 | -4.09 -1.26 -0.22 | 0.04 0.04 0.04 | 0.00 0.00 | 1.98 1.97"]}, "curves_in_HSE06": {"columns": "x | Q in u½Å | the cell's energy in eV above its own minimum, of Mo_In–v_In(+2) | of Mo_In–v_In(+1). Brackets mark a point that the curve leaves out, as one charge's electrons are changing their state there or before it, and a dash one that wasn't obtained.", "points": ["-1.36 | -3.62 | 2.636 | (3.380)", "-1.05 | -2.79 | 1.434 | (2.187)", "-0.73 | -1.94 | 0.634 | (1.395)", "-0.40 | -1.05 | 0.170 | (0.937)", "0.00 | 0.00 | 0.000 | (0.768)", "0.25 | 0.66 | 0.057 | 0.502", "0.50 | 1.33 | 0.217 | 0.223", "0.75 | 1.99 | 0.466 | 0.056", "1.00 | 2.65 | 0.796 | 0.000", "1.40 | 3.70 | 1.487 | 0.147", "1.79 | 4.75 | 2.414 | 0.621", "2.17 | 5.75 | 3.547 | 1.430", "2.53 | 6.71 | 4.978 | 2.637"]}, "host_crystal": {"primitive_cell_Å": ["5.0785 5.0785 5.0785", "5.0785 -5.0785 -5.0785", "-5.0785 5.0785 -5.0785"], "supercell_matrix": [[-1, 1, 0], [-1, -1, -2], [-1, -2, -1]], "nearest_image_Å": 14.4, "means_over_directions_in_r²SCAN": {"optical_permittivity": 4.31, "static_permittivity": 10.5, "mean_longitudinal_optical_phonon_meV": 70}, "masses_of_one_band_and_valley_in_HSE06": {"electron": {"density_of_states": 0.22, "harmonic_mean": 0.22}, "hole": {"density_of_states": 5.0, "harmonic_mean": 4.4}}}, "notes_on_the_results": {"notes_with_values_in_HSE06_unless_they_name_another_method": ["Mo_In–v_In(+2) is never the lowest charge (a negative U), by at least 0.21 eV: +3 and 0 are equal at 1.21 eV from the valence band's edge, though their lowest states and its own aren't all on one kind of site.", "This Mo_In–v_In(+1) lies 0.86 eV above the lowest that was found at that charge, which lies on site 1 of In's 2 kinds (6 O at a mean 2.18 Å in the crystal) and site 2 of In's 2 kinds (6 O at a mean 2.19 Å in the crystal). The level between the two charges' lowest states, which needs a change of site, is at 1.17 eV from the valence band's edge.", "Mo_In–v_In(+1) is never the lowest charge (a negative U), by at least 0.17 eV: +3 and 0 are equal at 1.21 eV from the valence band's edge, though their lowest states and its own aren't all on one kind of site."]}, "run_times": ["HSE06 relaxation and search for lower electronic states in our DFT code, 4 runs (159 atoms): 24 to 72 s each on one H100.", "HSE06 in our DFT code: both charges' relaxations, the points of both curves, and the searches for lower electronic states (159 atoms): 247 s on one H100.", "HSE06 relaxation of the perfect supercell, and band edges in the primitive cell, in our DFT code (160 atoms): 18 s on one H200.", "HSE06 electron–phonon couplings with the band edges in our DFT code (159 atoms): 163 s on one H100.", "DD-r²SCAN in our DFT code: both charges' relaxations, the points of both curves, and the searches for lower electronic states (159 atoms): 274 s on one H100.", "DD-r²SCAN relaxation of the perfect supercell, and band edges in the primitive cell, in our DFT code (160 atoms): 17 s on one H100.", "HISS in our DFT code: both charges' relaxations, the points of both curves, and the searches for lower electronic states (159 atoms): 312 s on one H100.", "HISS relaxation of the perfect supercell, and band edges in the primitive cell, in our DFT code (160 atoms): 38 s on one H200.", "r²SCAN in our DFT code: both charges' relaxations, the points of both curves, and the searches for lower electronic states (159 atoms): 1,367 s on 32 vCPUs (AMD EPYC 9755).", "r²SCAN relaxation of the perfect supercell, and band edges in the primitive cell, in our DFT code (160 atoms): 28 s on 32 vCPUs (AMD EPYC)."]}